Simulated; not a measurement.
{"formula": "DyPS4", "space_group": "I4_1/acd", "property": "phonon spectrum", "method": {"name": "harmonic phonons by finite displacements in r²SCAN", "program": "Our DFT code for the forces and phonopy 4.13 for the interpolation, with our own scripts for the force constants and sums", "known_error": "In our tests of r²SCAN on insulators without moments, the highest optical frequency at Γ, without any longitudinal shift, was typically 1.3% from the measured one (91 crystals) and the entropy at 298 K 1.2% (62), with nine in ten within about 6 and 4%, but one soft polar mode was 30% too low."}, "notes": ["The force constants are from frozen waves at 3 distinct wavevectors, on a superlattice that is at least 15 Å across.", "The LO–TO splitting is from Born charges and ε∞ found by perturbation theory in our DFT code with r²SCAN.", "The optical frequencies at Γ are without the shift of the longitudinal modes.", "The sums over the modes are given whether or not the crystal survives to each temperature, and leave out anharmonicity and thermal expansion.", "The sums also lack the part of the 4f electrons that are held in the core.", "An instability between the calculated wavevectors could be missed, as could a weak one to a uniform strain.", "The Debye temperature is that of a Debye spectrum with the same mean frequency, and can lie far from the usual one, which rests on the sound waves.", "The dispersion's lines are in the reciprocal axes of the conventional cell, and run from Γ up to the wave that doubles the primitive cell. A point with * is interpolated, which is least sure for the lowest branches, and can make a real mode imaginary. At ζ = 0 the longitudinal modes have their shift for that direction. Only the lowest and the highest modes are listed, and … stands for the rest.", "Wavevectors q are in the reciprocal axes of the conventional cell.", "Our tests of these vibrations against measurement had no crystal with a partly filled 4f shell in the core.", "The remaining notes are on the crystal's structure and ground state.", "Dy is calculated as trivalent, with its 4f electrons held in the core, so their moment and levels are left out. Its PAW file is pslibrary's, regenerated with an added f projector that was set by agreement with VASP.", "The gap in r²SCAN is usually too narrow, but the 4f levels that are left out, above all Pr's and Tb's, can really lie inside a wide gap, and make the real one narrower still."], "structure": {"origin_choice": 2, "cell": {"a": 10.723, "c": 19.05}, "sites": [["Dy", "8a", 0, 0.25, 0.375], ["Dy", "8b", 0, 0.25, 0.125], ["P", "16e", 0.0376, 0, 0.25], ["S", "32g", 0.0661, 0.0042, 0.8394], ["S", "32g", 0.0878, 0.1134, 0.0033]], "relaxed_in": "r²SCAN", "starting_structure": "a measured one from the Crystallography Open Database"}, "values": {"has_imaginary_modes": false, "highest_frequency_cm-1": 604, "optical_frequencies_at_gamma_cm-1": [53, 53, 55, 55, 60, 60, 62, 64, 64, 68, 68, 68, 76, 77, 80, 80, 83, 84, 84, 89, 91, 91, 94, 98, 98, 100, 101, 103, 111, 111, 111, 114, 116, 119, 119, 122, 122, 124, 124, 125, 128, 128, 132, 137, 138, 139, 139, 143, 143, 152, 155, 155, 156, 156, 159, 165, 167, 167, 167, 167, 170, 171, 171, 171, 172, 185, 187, 187, 193, 195, 195, 195, 197, 199, 200, 210, 213, 245, 245, 248, 250, 250, 253, 253, 257, 258, 258, 258, 259, 262, 272, 274, 280, 281, 283, 283, 287, 287, 289, 292, 295, 295, 296, 296, 307, 307, 313, 313, 320, 425, 425, 430, 430, 430, 433, 433, 434, 557, 559, 559, 562, 562, 566, 568, 568, 569, 570, 575, 577, 578, 578, 578, 580, 583, 584, 584, 590, 590, 596, 602, 602], "highest_longitudinal_frequency_at_gamma_cm-1": 603, "frequencies_at_zone_boundary_cm-1": {"q = (0, 0, 1)": [35, 35, 48, 48, 48, 48, 60, 60, 62, 62, 65, 65, 66, 66, 75, 75, 80, 80, 82, 82, 88, 88, 91, 91, 95, 95, 100, 100, 100, 100, 105, 105, 110, 110, 111, 111, 120, 120, 123, 123, 127, 127, 128, 128, 135, 135, 139, 139, 142, 142, 144, 144, 150, 150, 152, 152, 156, 156, 161, 161, 165, 165, 169, 169, 172, 172, 172, 172, 186, 186, 190, 190, 195, 195, 196, 196, 200, 200, 211, 211, 242, 242, 251, 251, 255, 255, 258, 258, 258, 258, 261, 261, 268, 268, 274, 274, 275, 275, 285, 285, 290, 290, 295, 295, 297, 297, 308, 308, 308, 308, 317, 317, 428, 428, 430, 430, 430, 430, 433, 433, 559, 559, 562, 562, 563, 563, 566, 566, 568, 568, 576, 576, 581, 581, 581, 581, 586, 586, 593, 593, 594, 594, 604, 604], "q = (1/2, 1/2, 0)": [44, 44, 50, 50, 57, 57, 57, 57, 60, 60, 65, 65, 68, 68, 70, 70, 74, 74, 84, 84, 87, 87, 90, 90, 95, 95, 97, 97, 102, 102, 103, 103, 104, 104, 108, 108, 120, 120, 122, 122, 124, 124, 131, 131, 138, 138, 140, 140, 145, 145, 147, 147, 151, 151, 153, 153, 159, 159, 164, 164, 167, 167, 167, 167, 167, 167, 175, 175, 178, 178, 181, 181, 201, 201, 203, 203, 203, 203, 205, 205, 249, 249, 252, 252, 254, 254, 258, 258, 258, 258, 261, 261, 265, 265, 272, 272, 278, 278, 286, 286, 286, 286, 294, 294, 302, 302, 308, 308, 312, 312, 316, 316, 428, 428, 429, 429, 432, 432, 433, 433, 559, 559, 560, 560, 567, 567, 568, 568, 573, 573, 574, 574, 578, 578, 581, 581, 589, 589, 592, 592, 595, 595, 597, 597]}, "dispersion_cm-1": {"(ζ, 0, 0)": {"ζ = 0": [0, 0, 0, 53, 53, 55, 56, 60, 60, 62, 64, 64, 68, 68, 68, 76, 77, 80, 80, 83, 84, "…", 590, 590, 592, 596, 602, 602], "ζ = 1/2*": [32, 38, 46, 52, 53, 53, 59, 60, 61, 63, 64, 64, 64, 69, 70, "…", 593, 595, 596, 598, 601], "ζ = 1": [35, 35, 48, 48, 48, 48, 60, 60, 62, 62, 65, 65, 66, 66, 75, 75, 81, 81, 82, 82, 88, 88, 91, 91, 95, 95, 100, 100, 100, 100, "…", 581, 581, 586, 586, 593, 593, 594, 594, 604, 604]}, "(ζ, ζ, 0)": {"ζ = 0": [0, 0, 0, 53, 53, 55, 56, 60, 60, 62, 64, 64, 68, 68, 68, 76, 77, 80, 80, 83, 84, "…", 590, 590, 592, 596, 602, 602], "ζ = 1/4*": [23, 28, 44, 53, 55, 57, 57, 59, 60, 62, 62, 63, 66, 66, 68, "…", 592, 592, 596, 600, 600], "ζ = 1/2": [44, 44, 50, 50, 57, 57, 57, 57, 61, 61, 65, 65, 68, 68, 70, 70, 74, 74, 84, 84, 87, 87, 90, 90, 95, 95, 97, 97, 102, 102, "…", 581, 581, 589, 589, 592, 592, 595, 595, 597, 597]}, "(0, 0, ζ)": {"ζ = 0": [0, 0, 0, 53, 53, 55, 55, 60, 60, 62, 64, 64, 68, 68, 68, 76, 77, 80, 80, 83, 84, 84, 89, 91, 91, "…", 590, 590, 596, 602, 602, 603], "ζ = 1/2*": [23, 23, 43, 47, 47, 58, 58, 60, 60, 61, 64, 64, 66, 66, 66, 76, 77, 82, 82, 84, 84, 88, 89, "…", 592, 592, 594, 599, 603, 603], "ζ = 1": [35, 35, 48, 48, 48, 48, 60, 60, 62, 62, 65, 65, 66, 66, 75, 75, 81, 81, 82, 82, 88, 88, 91, 91, 95, 95, 100, 100, 100, 100, "…", 581, 581, 586, 586, 593, 593, 594, 594, 604, 604]}}, "density_of_states": {"bin_width_cm-1": 40, "percent_of_modes": [1, 11, 14, 14, 12, 3, 12, 10, 0, 0, 6, 0, 0, 2, 14, 1]}, "mean_frequency_cm-1": 251, "mean_frequency_by_element_cm-1": {"Dy": 92, "P": 421, "S": 248}, "debye_temperature_of_the_mean_frequency_K": 481, "widest_gap_cm-1": 123, "branch_groups": [{"branches": 80, "range_cm-1": [0, 213], "kinetic_energy_percent": {"S": 62, "Dy": 30}}, {"branches": 32, "range_cm-1": [242, 320], "kinetic_energy_percent": {"S": 90}}, {"branches": 8, "range_cm-1": [425, 434], "kinetic_energy_percent": {"S": 100}}, {"branches": 24, "range_cm-1": [557, 604], "kinetic_energy_percent": {"P": 61, "S": 39}}], "zero_point_energy_meV_per_atom": 46.6, "vibrational_free_energy_meV_per_atom": {"50 K": 46, "100 K": 43, "200 K": 27, "298 K": 2, "600 K": -114, "1000 K": -326}, "vibrational_entropy_J_per_K_mol_atoms": {"50 K": 3.2, "100 K": 9.5, "200 K": 20.4, "298 K": 28.4, "600 K": 44.4, "1000 K": 56.8}, "isochoric_heat_capacity_J_per_K_mol_atoms": {"50 K": 6.0, "100 K": 12.4, "200 K": 18.7, "298 K": 21.4, "600 K": 23.9, "1000 K": 24.6}, "isochoric_specific_heat_at_298_K_J_per_g_K": 0.399, "mean_on_site_force_constant_N_per_m": {"Dy": 102, "P": 399, "S": 155}, "rms_displacement_along_one_axis_at_298_K_Å": {"Dy": 0.098, "P": 0.091, "S": 0.11}, "rms_displacement_along_one_axis_at_0_K_Å": {"Dy": 0.037, "P": 0.046, "S": 0.055}, "rms_displacement_by_axis_at_298_K_Å": {"Dy": {"c": 0.091, "perpendicular to c": 0.101}, "P": {"c": 0.085, "perpendicular to c": 0.095}, "S": {"c": 0.106, "perpendicular to c": 0.112}}}, "ground_state": {"method": "r²SCAN", "program": "our DFT code", "energy_above_hull_meV_per_atom": 0, "magnetic_order_without_4f_moments": "none"}, "notes_on_the_results": {"notes": ["The zone's boundary is listed only where a wave doubles the cell. The softest mode there has 61% of its kinetic energy on Dy and 33% on S, and moves the atoms mostly perpendicular to c. Dy moves furthest."]}, "run_times": {"this_property": ["Our DFT code, r²SCAN single point (48 atoms, 16 k-points): 42 s on 4 vCPUs (AMD EPYC).", "Our DFT code, r²SCAN single point, 49 runs: from 19 s to 56 s (both of those: 48 atoms, 16 k-points) on 16 vCPUs (AMD EPYC), summing to 31 min.", "Our DFT code, r²SCAN DFPT permittivity and Born charges with their ground state (48 atoms, 16 k-points, 16-point k-mesh for the field's response in a reduced basis): 7.7 min on 16 vCPUs (AMD EPYC).", "phonopy, phonon spectrum and thermal properties from given force constants (48 atoms): 8 s on 4 vCPUs (AMD EPYC).", "phonopy, phonon density of states from given force constants (48 atoms): 3 s on 4 vCPUs (AMD EPYC).", "phonopy, phonon dispersion from given force constants (48 atoms): 2 s on 4 vCPUs (AMD EPYC).", "Together these used 11 vCPU-hours."]}}